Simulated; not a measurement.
{"material": "amorphous Sn₆₉W₁₆Zn₁₅ oxide", "nominal_atomic_percent": {"O": 66.78, "Sn": 22.92, "W": 5.32, "Zn": 4.98}, "how_its_cells_were_made": "The learned potential PET-MAD-S 1.6 cooled 6 melts of about 100 atoms (starting temperature 3300 to 3600 K) at 73 to 79 K/ps, with its pressure corrected to DFT's, to 45% of their starting temperature, and then to 300 K in a few ps. VASP, in r²SCAN+rVV10 without spin, then relaxed each glass's atoms and volume at 0 K. Springs kept the hot anions from pairing. So fast a quench leaves more disorder than a real glass has, and the composition may really crystallise or unmix.", "cell": "Number 2 of 6. One cell's values scatter about the glass's.", "atoms_in_the_cell": {"O": 66, "Sn": 23, "W": 5, "Zn": 5}, "structure": {"method": "A learned potential's quench, last relaxed in r²SCAN+rVV10 by our DFT code.", "cubic_cell_side_angstrom": 10.727, "positions_angstrom": {"O": [[8.32, 10.13, 5.14], [3.95, 9.17, 10.38], [0.08, 1.26, 9.42], [0.68, 4.41, 2.1], [2.45, 4.3, 4.29], [2.45, 0.57, 8.72], [6.64, 5.96, 1.6], [8.14, 7.38, 6.08], [9.76, 3.69, 0.24], [5.07, 4.74, 9.97], [3.07, 5.82, 7.55], [8.48, 4.21, 2.52], [3.13, 6.46, 10.15], [1.78, 6.94, 3.86], [6.02, 8.47, 5.03], [6.06, 5.68, 7.37], [10.2, 3.53, 4.38], [8.09, 6.88, 8.73], [2.29, 1.55, 4.53], [3.77, 3.14, 2.1], [9.97, 6.47, 3.23], [4.63, 8.17, 7.45], [5.78, 7.62, 9.92], [1.1, 10.26, 6.35], [0.6, 7.36, 0.92], [4.66, 6.25, 4.46], [0.77, 5.19, 6.06], [5.27, 8.35, 1.85], [8.6, 1.64, 3.34], [6.68, 10.6, 2.04], [6.21, 10.55, 6.81], [1.73, 8.52, 8.74], [10.19, 8.66, 4.44], [8.52, 4.4, 6.17], [9.89, 1.62, 6.72], [1.74, 4.09, 10.3], [7.87, 8.09, 2.93], [2.58, 8.48, 1.97], [0.65, 1.55, 1.85], [3.82, 0.59, 1.74], [9.39, 9.84, 7.44], [1.64, 2.98, 7.18], [7.39, 3.74, 9.43], [5.0, 2.34, 7.81], [10.71, 6.37, 9.4], [9.9, 9.66, 2.07], [9.04, 6.27, 0.83], [10.13, 9.44, 9.88], [7.7, 8.86, 0.21], [5.6, 0.12, 10.26], [1.41, 9.97, 3.63], [1.63, 10.18, 0.31], [6.28, 2.57, 0.73], [7.38, 5.62, 4.19], [9.74, 3.98, 8.35], [4.49, 3.65, 5.56], [3.79, 5.69, 2.04], [8.94, 1.36, 0.63], [0.02, 7.61, 6.86], [5.08, 0.87, 4.2], [3.56, 9.04, 4.77], [6.07, 3.31, 3.41], [3.78, 0.16, 6.31], [3.8, 2.37, 10.18], [7.71, 1.29, 8.65], [7.17, 2.16, 5.75]], "Sn": [[0.59, 8.22, 2.81], [0.67, 5.22, 3.95], [3.43, 0.37, 10.5], [10.53, 0.16, 0.58], [5.19, 1.78, 5.95], [9.21, 7.68, 10.1], [8.17, 0.67, 6.74], [8.27, 10.28, 3.15], [10.42, 3.48, 6.49], [9.13, 2.43, 9.55], [2.73, 4.36, 6.28], [3.76, 7.48, 3.15], [2.24, 8.18, 10.69], [4.37, 4.43, 3.58], [0.72, 10.24, 8.39], [0.21, 5.29, 0.33], [5.9, 2.1, 9.52], [9.84, 2.8, 2.1], [7.95, 5.1, 7.96], [3.5, 4.42, 0.42], [4.68, 6.36, 8.75], [7.92, 3.5, 4.36], [5.53, 1.53, 2.34]], "W": [[9.48, 8.5, 6.06], [8.08, 6.36, 2.62], [2.28, 10.59, 5.05], [5.88, 9.03, 0.31], [4.99, 9.31, 6.16]], "Zn": [[1.98, 2.49, 9.03], [1.33, 6.7, 7.99], [6.33, 6.53, 5.59], [2.41, 1.75, 2.53], [6.78, 4.47, 0.48]]}}, "density": {"method": "The volume that VASP's r²SCAN+rVV10 gave after the learned potential's quench.", "known_error": "It was 4% from the measured density (root mean square) in 45 oxide glasses and dense films.", "g_per_cm3": 6.77}, "thermal_conductivity": {"method": "Calculated by the harmonic theory of Allen and Feldman, in r²SCAN+rVV10 without spin, by our plane-wave PAW DFT code. That relaxed the cell's atoms again at its volume, to 0.003 eV/Å, and found its force constants by perturbation theory, at 500 eV and Γ. They were interpolated to 4×4×4 wavevectors, with the long-ranged forces of the Born charges. A mode's diffusivity sums its couplings to the others by the heat flux, and we gave that sum's delta function a Gaussian's standard deviation of 1.1 meV, which is four spacings of the lower half of the modes. The modes have Bose–Einstein statistics, and the structure is frozen at every temperature. Anharmonicity, the long free paths of sound waves, any electrons' heat and a film's interfaces are left out.", "known_error": "It usually reads low, and it failed its check on films. For about 55 bulk oxide glasses at room temperature, it gave a median 0.8 of the measured value, and 0.65 to 1.1 for eight in ten. About a quarter of those were measured as diffusivities, which we multiplied by our own heat capacities. For 19 oxide and nitride films the median was 0.8 too, but that range was 0.5 to 1.6, and it predicted the changes between one laboratory's films no better than assuming none. In–Zn and In–Ga–Zn oxides read 0.45 to 0.75, and no oxide of Hf or Zr could be checked. Other temperatures are nearly unchecked, and the cold values can be much lower still, as Si₃N₄'s was at 100 K.", "at_300_k_w_per_m_k": 0.776, "along_x_y_and_z_at_300_k_w_per_m_k": [0.786, 0.771, 0.77], "by_temperature_w_per_m_k": {"100 K": 0.426, "150 K": 0.566, "200 K": 0.662, "250 K": 0.729, "300 K": 0.776, "400 K": 0.834, "500 K": 0.867, "600 K": 0.886}}, "dielectric_response": {"method": "Perturbation theory in r²SCAN+rVV10 by our DFT code, on a shifted 2×2×2 mesh, with the ions' part from the harmonic modes at Γ. One soft mode can dominate that part in a cell.", "known_error": "These weren't themselves checked against measurements. In 356 oxide cells both constants were a median 2% above those of a method in VASP, whose static constant erred by about 25% against measured oxides. That one was 1.6 to 1.8 times too high for five of nine films with much La or Zr, and only 0.4 to 0.6 of the four highest measured constants, those of Nb₂O₅, SrTa₂O₆, LaLuO₃ and a bismuth borate.", "electronic_dielectric_constant": 4.32, "static_dielectric_constant": 14.8, "mean_born_charges_e": {"O": -2.07, "Sn": 4.27, "W": 5.35, "Zn": 2.38}}, "run_times": ["r²SCAN+rVV10 relaxation, perturbation theory with a field and Allen–Feldman sums in our DFT code (99 atoms): 615 s on 16 vCPUs (AMD EPYC)."]}